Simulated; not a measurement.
{"formula": "La2Ni2Al", "space_group": "C2/c", "property": "plasma frequency and Fermi velocity", "method": {"name": "r²SCAN", "program": "The DFT code and BoltzTraP2 26.3.1", "known_error": "In our tests on 28 metals, its plasma frequencies missed the measured ones by 13% in the median and were mostly too high, most of all in the magnets Fe and FeSn, at 1.7 and 2.6 times the measured."}, "notes": ["BoltzTraP2 interpolated the bands from 774 irreducible k-points. The sums over the Fermi surface are at 300 K, without spin–orbit coupling. The plasma frequency is Drude's, unscreened. All electrons are taken to have one mean free path λ, which isn't calculated. Correlations that make electrons heavier are left out."], "values": {"plasma_frequency_eV": 2.61, "rms_fermi_velocity_1e5_m_per_s": 2.75, "resistivity_times_mean_free_path_1e-16_ohm_m2": 21.3, "lowest_plasma_frequency_eV": 2.5, "highest_plasma_frequency_eV": 2.76, "resistivity_times_mean_free_path_along_best_axis_1e-16_ohm_m2": 19.0, "resistivity_times_mean_free_path_along_worst_axis_1e-16_ohm_m2": 23.6}, "structure": {"cell": {"a": 9.613, "b": 5.607, "c": 7.998, "beta": 104.87}, "sites": [["La", "8f", 0.1469, 0.1539, 0.1475], ["Ni", "8f", 0.1312, 0.3668, 0.5027], ["Al", "4e", 0, 0.636, 0.25]], "relaxed_in": "r²SCAN", "starting_structure": "a calculated one from the Alexandria database"}, "ground_state": {"method": "r²SCAN", "program": "dft", "energy_above_hull_meV_per_atom": 15, "magnetic_order": "none"}, "notes_on_the_results": {"notes": ["The plasma frequency is 2.76 eV at 14° from [10−1], 2.55 at 3° from [101] and 2.50 along b, with a root mean square of 2.61. On their own k-mesh, these sums have 0.72 states per eV and atom at the Fermi level.", "The resistivity times λ is 19.0 × 10⁻¹⁶ Ω m² at 5° from [10−1], 21.9 at 15° from [101] and 23.6 along b, with a harmonic mean of 21.3."]}, "run_times": {"this_property": ["r²SCAN single point with band energies, 5 runs (10 atoms, 240 k-points): from 14 s (bands at 115 k-points) to 31 s (bands at 774 k-points) on 16 vCPUs (AMD EPYC), summing to 2.0 min.", "BoltzTraP2, band interpolation and Boltzmann transport, 3 runs (10 atoms, 7 bands): from 3 s (115 irreducible k-points) to 6 s (774 irreducible k-points) on 4 vCPUs (AMD EPYC), summing to 13 s.", "Together these used 33 vCPU-minutes."]}}